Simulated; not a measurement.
{"formula": "K2BaZn2O4", "space_group": "C2/m", "property": "electric field gradients and quadrupole couplings", "method": {"name": "r²SCAN", "program": "dft", "known_error": "In our tests on 74 crystals, 83 quadrupole couplings of various elements lay typically 10% from the measured ones, and within 25% four times in five, though small ones can be far off."}, "notes": ["The gradients are for atoms at rest. Vzz is the tensor's principal value of largest size. A coupling is the size of eQVzz/h, for the isotope's tabulated quadrupole moment Q (Stone, IAEA, INDC(NDS)-0833, 2021). A site's number counts its element's sites in the structure's order.", "The remaining notes are on the crystal's structure and ground state.", "The gap of an oxide of Zn, Cd, In or tetravalent Sn in r²SCAN is often half the real one."], "structure": {"cell": {"a": 12.324, "b": 3.692, "c": 9.246, "beta": 129.55}, "sites": [["K", "4i", 0.1621, 0, 0.763], ["Ba", "2a", 0, 0, 0], ["Zn", "4i", 0.3596, 0, 0.6243], ["O", "4i", 0.2313, 0, 0.3568], ["O", "4i", 0.4505, 0, 0.1586]], "relaxed_in": "r²SCAN", "starting_structure": "a calculated one from the Alexandria database"}, "values": {"sites": {"K": {"Vzz_1e21_V_per_m2": 4.77, "asymmetry": 0.27, "isotope": "39K", "quadrupole_coupling_size_MHz": 6.96, "highest_NQR_line_MHz": 3.52}, "Ba": {"Vzz_1e21_V_per_m2": -21.7, "asymmetry": 0.75, "isotope": "137Ba", "quadrupole_coupling_size_MHz": 124, "highest_NQR_line_MHz": 67.5}, "Zn": {"Vzz_1e21_V_per_m2": -12.7, "asymmetry": 0.23, "Vzz_axis": "at 15° to its shortest bond (to O)", "isotope": "67Zn", "quadrupole_coupling_size_MHz": 37.4, "highest_NQR_line_MHz": 11.1}, "O1": {"Vzz_1e21_V_per_m2": -3.04, "asymmetry": 0.02, "isotope": "17O", "quadrupole_coupling_size_MHz": 1.88, "highest_NQR_line_MHz": 0.564}, "O2": {"Vzz_1e21_V_per_m2": 8.31, "asymmetry": 0.22, "isotope": "17O", "quadrupole_coupling_size_MHz": 5.14, "highest_NQR_line_MHz": 1.53}}}, "ground_state": {"method": "r²SCAN", "program": "dft", "energy_above_hull_meV_per_atom": 49, "magnetic_order": "none"}, "run_times": {"this_property": ["r²SCAN single point with electric field gradients (9 atoms, 240 k-points): 24 s on 4 vCPUs (Intel Xeon)."]}}